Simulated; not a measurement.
{"formula": "AuSn2", "space_group": "I4/mcm", "property": "electric field gradients and quadrupole couplings", "method": {"name": "r²SCAN", "program": "dft", "known_error": "These runs use's own PAW data, which differ from the ground state's."}, "notes": ["The gradients are for atoms at rest. Vzz is the tensor's principal value of largest size. A coupling is the size of eQVzz/h, for the isotope's tabulated quadrupole moment Q (Stone, IAEA, INDC(NDS)-0833, 2021).", "Spin–orbit coupling is left out, which can move the gradients at and beside Au and Sn. In our tests it moved some heavy elements' by next to nothing, and Bi's in Bi₂Se₃ by over half.", "The remaining notes are on the crystal's structure and ground state.", "r²SCAN puts grey tin, the reference for Sn, about 0.1 eV per atom too far below white tin, the metal (against the real difference in Mehl et al., arXiv:2010.07168). So a metal's formation energy can be about 0.1 eV too high for each Sn atom, as our fit to measured intermetallics also finds, with a wide scatter. That changes its energy above the hull only where elemental Sn is a competing phase."], "caution": "Some of these results are doubtful; see the notes after them.", "values": {"sites": {"Au": {"Vzz_1e21_V_per_m2": 7.42, "asymmetry": 0.0, "Vzz_axis": "along c (towards a neighbouring Au)", "isotope": "197Au", "quadrupole_coupling_size_MHz": 98.1, "highest_NQR_line_MHz": 49.1}, "Sn": {"Vzz_1e21_V_per_m2": 6.89, "asymmetry": 0.94}}}, "structure": {"cell": {"a": 6.607, "c": 6.584}, "sites": [["Au", "4a", 0, 0, 0.25], ["Sn", "8h", 0.1634, 0.6634, 0]], "relaxed_in": "r²SCAN", "starting_structure": "a guess, made by putting other elements into another crystal's structure, and relaxing or resizing it with learned potentials"}, "ground_state": {"method": "r²SCAN", "program": "dft", "energy_above_hull_meV_per_atom": 139, "magnetic_order": "none"}, "notes_on_the_results": {"notes": ["By Löwdin's projections in the DFT code, Au's d orbitals hold 9.62 electrons, and dxy + dx²−y² − (dxz + dyz)/2 − dz² is −0.04, with z along the axis of Vzz. These counts move charge from anions to cations, so they compare only between sites with like neighbours, and to about 0.03 electron. A positive imbalance makes Vzz more positive, but uneven p orbitals, which aren't counted, often outweigh it.", "The gradient at Au is less sure than the known error says. Those of linear gold(I) were 11 to 38% too small, and those of square-planar gold(III) up to 1.9 mm/s off, most of all where the measured one is near zero.", "At Sn, a coarser mesh of k-points may change the gradient by up to a quarter, or by 0.04 × 10²¹ V/m² where it is small.", "Where the asymmetry is near 1, Vzz's sign and axis say little.", "The remaining notes are on the crystal's structure and ground state.", "Another structure of this formula, a measured one (COD 7209398) in space group Pbca, lies 131 meV per atom below the crystal."]}, "run_times": {"this_property": ["r²SCAN single point with electric field gradients (6 atoms, 14×14×14 k-mesh): 73 s on 4 vCPUs (Intel Xeon).", "r²SCAN single point with electric field gradients on a coarser k-mesh as a check (6 atoms, 11×11×11 k-mesh): 41 s on 4 vCPUs (Intel Xeon).", "r²SCAN single point (6 atoms, 9×9×9 k-mesh): 16 s on 4 vCPUs (Intel Xeon).", "Together these used 8.7 vCPU-minutes."]}}